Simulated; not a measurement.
{"formula": "K2PbZrS4", "space_group": "P2/m", "property": "spin–orbit splittings at the band edges", "method": {"name": "r²SCAN with spin–orbit coupling", "program": "dft", "known_error": "In our tests on 11 semiconductors with no atom heavier than tellurium, r²SCAN's split-off energies were typically 5% under the measured ones (in Carrier and Wei, arXiv:cond-mat/0403409), while its gaps are usually too narrow, and its spin splittings have had only one test against measurement (Sakano et al., arXiv:1205.3005)."}, "notes": ["The bands, and so the gap, were made self-consistent with spin–orbit coupling, with no atom moved.", "The crystal has an inversion, which with time reversal keeps every level twofold, so no band's spins are split.", "Coordinates of k are in the reciprocal axes of the conventional cell."], "caution": "The crystal's structure or ground state is in some doubt; see the notes after the results.", "structure": {"cell": {"a": 7.171, "b": 3.955, "c": 7.509, "beta": 106.9}, "sites": [["K", "1a", 0, 0, 0], ["K", "1e", 0.5, 0.5, 0], ["Pb", "1f", 0, 0.5, 0.5], ["Zr", "1g", 0.5, 0, 0.5], ["S", "2m", 0.2724, 0, 0.7068], ["S", "2n", 0.2933, 0.5, 0.302]], "relaxed_in": "r²SCAN+rVV10", "starting_structure": "a calculated one from the Alexandria database"}, "values": {"r²SCAN_gap_without_the_coupling_eV": 0.71, "r²SCAN_gap_with_the_coupling_eV": 0.69, "valence_top_at": "zone-boundary point k = (0.5, 0, 0)", "conduction_bottom_at": "Γ", "valence_spin_splitting_meV": 0, "valence_spin_splitting_coefficient_α_eV_Å": 0, "conduction_spin_splitting_meV": 0, "conduction_spin_splitting_coefficient_α_eV_Å": 0}, "ground_state": {"method": "r²SCAN+rVV10", "program": "dft", "energy_above_hull_meV_per_atom": 7, "magnetic_order": "none"}, "notes_on_the_results": {"notes": ["Without the coupling, neither edge is a threefold level that lies clear of the other bands, so no split-off energy is given.", "The remaining notes are on the crystal's structure and ground state.", "Spin–orbit coupling narrows the gap in r²SCAN+rVV10 little, if at all. In our tests on such compounds of Pb, Bi or Po, that gap was typically 20 to 30% narrower than HSE06's, which may itself be too wide."]}, "run_times": {"this_property": ["r²SCAN single point, 2 runs (8 atoms): 10 s (50 k-points) and 12 s (200 k-points) on 4 vCPUs (Intel Xeon).", "r²SCAN single point with band energies (8 atoms, 120 k-points, bands at 184 k-points): 8 s on 16 vCPUs (Intel Xeon).", "r²SCAN single point with band energies (8 atoms, 120 k-points, bands at 26 k-points): 8 s on 4 vCPUs (Intel Xeon).", "r²SCAN+SOC single point with band energies (8 atoms, 72 k-points, with a search for the band edges over many further k-points): 16 s on 16 vCPUs (Intel Xeon).", "Together these used 8.4 vCPU-minutes."]}}